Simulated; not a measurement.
{"property": "adsorption energy", "adsorbate": "N", "adsorbate_name": "nitrogen atom", "adsorbate_formula": "N", "surface": "bare Co(0001)", "series": ["Adsorption of single atoms on bare Co(0001), changing the element", "Adsorption of NHx on bare Co(0001), changing the number of H", "Adsorption of N on the close-packed faces of bare metals, changing the metal", "Adsorption of N on the metals, nitrides and oxides that meet in selective deposition, changing the surface"], "definition": "The energy of the slab with one adsorbate, less those of the relaxed clean slab and the free adsorbate, so that a negative one means binding. It has no zero-point, thermal or spin–orbit term.", "method": "Plane-wave PAW DFT, with a dipole correction and Gaussian smearing of 0.2 eV, extrapolated to none. r²SCAN+rVV10 relaxed the slabs at a cutoff of 570 eV with a shifted 2×2 mesh, and their energies are single points with a shifted 3×3 mesh. rev-vdW-DF2, vdW-DF2 and RPBE each relaxed the lowest structure and its references again, with no search of its own (so a looser form may be lower in it) and with the slab scaled to its own lattice, at 510 eV (570 for vdW-DF2). The free adsorbate is in a box, at Γ with 0.01 eV of smearing. The DFT code's cutoffs are the middle of a smooth edge, and its single points have its search for lower electronic states. Its runs with the adsorbate are spin-polarised, with a free moment.", "slab": "The slab was cut from the bulk crystal, with 4 atomic layers. The lowest 2 are held at the bulk's places. Its cell has 64 Co, and one adsorbate on one side, which is 1.19 per nm².", "search": "The learned potential PET-MAD with D3 and another learned potential proposed poses from 128 starts and 8 further moves. DFT took a few steps in 3 trials, and went on to relax 2. The search didn't look for reactions with the surface or for sites beneath it, which may lie lower. Starts were put in contact, so a barrier may lie between the gas and a structure here.", "known_errors": "Against 21 measured energies of atoms, CH₃, CO and NO on late transition metals, most at a higher coverage than ours, r²SCAN+rVV10 failed our check. It missed them by 0.55 eV on average (23% of their mean), always binding too strongly, and changes between like cases by 0.14 eV (38%). The other methods' errors in the energies were 20% in rev-vdW-DF2, 8% in vdW-DF2 and 8% in RPBE. For CO and NO alone r²SCAN+rVV10's error was 51%, and it put CO on another site on 4 of 5 metals where it is measured on top. Against the RPA on its own structures, on Cu, Ru, Mo and TiN, r²SCAN+rVV10 bound molecules more strongly by 0.42 eV on average (44%, in 38 cases), and atoms and radicals by 0.45 eV (12%, in 17). rev-vdW-DF2 did so by 21% and 13%. In 70 random cases, two searches that were at least as thorough as this one differed by over 0.05 eV in five (by up to 1.2 eV, or about 50%), and in a sixth only one of them found a minimum with the molecule whole. So a lower structure is missed in a few per cent or more. In 25 cases, 1.3 to 2 times the area moved the energy by 0.02 eV on average (1%), and 0.19 at most. On ten metallic faces two more held layers moved CO's and O's energies by 0.06 eV on average (2%), and by 0.13 at most.", "adsorption_energy_eV": {"r²SCAN+rVV10": -4.99, "rev-vdW-DF2": -5.46, "vdW-DF2": -4.94, "RPBE": -4.89}, "the_same_from_half_of_N2_eV": {"r²SCAN+rVV10": -0.2, "rev-vdW-DF2": -0.3, "vdW-DF2": 0.18, "RPBE": 0.18}, "in_r²SCAN+rVV10": {"geometry": {"about": "A bond here is a distance within 0.4 Å of the sum of two covalent radii, or 0.3 Å with H.", "binding": "It is bonded to 3 Co of the surface, in a hollow with no atom of the next layer beneath it.", "bonds_to_the_surface": {"adsorbate N to surface Co": {"ang": [1.78, 1.78, 1.78], "bond_index_ICOBI": [0.64, 0.63, 0.63]}}, "height_of_its_lowest_N_over_the_outermost_Co_ang": 1.14, "largest_move_in_the_slab_but_for_H_ang": {"Co": 0.16}, "shortest_distance_to_its_periodic_images_ang": 9.85}, "parts_of_the_energy_eV": {"straining_the_slab": 0.24, "joining_the_two_in_those_shapes": -5.23}, "rVV10's_term_within_the_whole_eV": -0.11, "bader_charges_e": {"net_on_the_adsorbate's_atoms": -1.02, "at_its_closest_bonds_before_and_after": {"surface Co": [-0.02, 0.22]}}, "work_function_clean_and_covered_eV": [5.11, 5.17], "d_band_centre_of_the_clean_site_from_the_fermi_level_eV": {"Co": -1.68}, "moments_muB": {"free_adsorbate": 3.0, "clean_slab": 114.54, "slab_with_the_adsorbate": 115.06, "of_which_on_the_adsorbate_by_hirshfeld": 0.15, "sum_of_the_slab's_atoms'_sizes_clean_and_covered": [114.6, 114.9]}, "vibrations": {"about": "Harmonic and unscaled. The slab is fixed but for atoms bonded to the adsorbate (unless 6.5 or more times as heavy as their partner), so some modes are partly the slab's. The zero-point change is with all of it fixed. The adsorbed list has only modes with over 12% of their kinetic energy on the adsorbate. Modes against the surface are rough, and those under 100 cm⁻¹ aren't listed.", "adsorbed_per_cm": [612], "change_of_zero_point_energy_on_adsorption_eV": 0.09}, "other_relaxed_structures": [{"binding": "It is bonded to 3 Co of the surface, in a hollow with an atom of the next layer beneath it.", "closest_bonds": ["adsorbate N to surface Co, 1.76 Å", "adsorbate N to surface Co, 1.77 Å"], "energy_from_the_same_zero_eV": -4.94}], "structure": {"about": "In Å, from the slab's nearest atom, with z along the outward normal.", "cell_ang": [[9.853, 0.0, 0.0], [-4.927, 8.533, 0.0], [0.0, 0.0, 23.0]], "adsorbate": ["N 1.26 -0.73 1.01"], "nearest_atoms_of_the_slab": ["Co 0.00 0.00 0.00", "Co 1.28 -2.21 0.01", "Co 2.55 -0.01 0.01", "Co -1.21 -2.17 -0.15", "Co 1.28 2.13 -0.15", "Co 3.76 -2.17 -0.15", "Co 0.05 -1.44 -2.03", "Co 1.27 0.68 -2.03", "Co 2.50 -1.44 -2.02", "Co -2.42 -0.03 -0.16"]}}, "as_the_other_functionals_relaxed_it": {"rev-vdW-DF2": {"lattice_longer_by_percent": 0.4, "bond_from_its_N_to_Co_ang": 1.76}, "vdW-DF2": {"lattice_longer_by_percent": 3.6, "bond_from_its_N_to_Co_ang": 1.8}, "RPBE": {"lattice_longer_by_percent": 2.0, "bond_from_its_N_to_Co_ang": 1.78}}, "orbital_levels_from_the_vacuum_eV": {"about": "An empty level within 1.2 eV of the vacuum is left out.", "r²SCAN+rVV10": {"free_adsorbate": {"highest_filled": -8.85, "lowest_empty": -3.11}}}, "runs_below": "They are those on the slab with its adsorbate, and any that ran out of memory. The references' had like inputs, and are left out with their warnings. The first steps were stopped after six on purpose, which the DFT code can call a failure.", "run_times": ["relaxations with a learned potential, and not DFT (65 atoms): 5 s on one shared H100.", "search for poses with the learned potential PET-MAD-S 1.6.0 and D3 (65 atoms): 278 s on 16 vCPUs (AMD EPYC).", "r²SCAN+rVV10 first steps from several poses in the DFT code (65 atoms): 712 s on 8 vCPUs (AMD EPYC).", "run in the DFT code that needed more memory: 1,955 s on 8 vCPUs (AMD EPYC).", "r²SCAN+rVV10 forces at displaced structures, for vibrations, in the DFT code (65 atoms): 1,765 s on 16 vCPUs (AMD EPYC).", "r²SCAN+rVV10 single point, 2 runs (65 atoms): 410 to 992 s each on 16 vCPUs (AMD EPYC).", "rev-vdW-DF2 relaxation (65 atoms): 156 s on 8 vCPUs (AMD EPYC).", "rev-vdW-DF2 single point (65 atoms): 224 s on 16 vCPUs (AMD EPYC).", "vdW-DF2 relaxation (65 atoms): 477 s on 8 vCPUs (Intel Xeon).", "vdW-DF2 single point (65 atoms): 238 s on 16 vCPUs (AMD EPYC).", "RPBE relaxation (65 atoms): 180 s on 8 vCPUs (Intel Xeon).", "RPBE single point (65 atoms): 207 s on 16 vCPUs (AMD EPYC)."]}